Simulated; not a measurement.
{"material": "amorphous Sr₀.₆Ti₀.₄O₁.₄ on 4H-SiC", "family": "amorphous insulators on GaN and silicon carbide", "design": {"channel": "4H-SiC", "host": "Sr", "guest": "Ti", "share": 0.4, "nitrogen": 0}, "what": "one periodic stack of amorphous Sr₀.₆Ti₀.₄O₁.₄ and 4H-SiC(0001), with two interfaces", "formula": "Sr24Ti16C120H24O68Si120", "method": "Quenched from the melt with the learned potential PET-MAD, and partly relaxed in r²SCAN with the channel's inner planes held. The barriers use this stack's line-up, HSE06 edges for the channel, and dielectric-dependent PBE0 edges for the vibrating glass. The channel is two mirrored halves, whose backs are capped with hydrogen and face each other across a gap.", "check_against_measurements": {"summary": "Barriers for holes were compared with 18 photoemission values from three groups, mostly of simple oxides on GaN. A change of insulator within one group's values was 0.63 eV off, against 1.03 eV for predicting no change, but among the metal oxides alone it was hardly better than predicting no change. Barriers for electrons failed the same check (1.6 eV off, no better than no change), and oxynitrides, the interface's own dipole and the other properties are unchecked.", "properties": {"barrier for holes": {"bar": "missed, with an error in a change of 0.63 eV, where 0.5 was allowed and predicting no change gives 1.03", "least_change_taken_as_resolved": "0.65 eV"}}, "failed": {"barrier for electrons": "an error in a change of 1.63 eV, against a bar of 0.50 and 1.60 for predicting no change"}}, "known_limit": "Against 12 measured cases on GaN and SiC, ten of this method's conduction edges were within about 0.8 eV, as often high as low. MgO's was about 3 eV too low, and that of an oxide of Al and Ti 1.5 eV too high. So a change in the barrier for electrons between insulators was no better than predicting none.", "caveats": ["By our own rule, a cell is partly crystallised if its cations' strongest Bragg peak is over half a perfect crystal's. Glassy ones have 0.15 to 0.4 of it, and some lie between.", "The hybrid's gaps of these glasses can miss those of real films by about 2 eV either way. Silica's is 9.9 eV against a measured 8.9 (Afanas'ev and Stesmans, 2000), and MgO's barriers on GaN are 2.3 eV for holes and 0.1 for electrons, against a measured 1.2 and 2.8 (Supardan and colleagues, 2019)."], "quench_ps": 13.8, "partly_crystallised": false, "strongest_bragg_peak_of_the_cations": 0.218, "barriers_ev": {"electrons": -0.474, "holes": 3.174}, "r2scan_gap_at_one_k_point_ev": 1.37, "largest_force_left_ev_angstrom": 0.065, "structure_from_learned_potential": {"lattice_angstrom": [[9.228, 5.328, 0.0], [-9.228, 5.328, 0.0], [0.0, 0.0, 47.412]], "sites_fractional": [["Si", 0.0004, 0.5014, 0.5803], ["Si", 0.1697, 0.8369, 0.5804], ["Si", 0.9972, 0.0013, 0.5806], ["Si", 0.1659, 0.3376, 0.5793], ["Si", 0.336, 0.6635, 0.5755], ["Si", 0.3289, 0.167, 0.5802], ["Si", 0.4978, 0.4963, 0.5742], ["Si", 0.6638, 0.8282, 0.5758], ["Si", 0.5006, 0.9972, 0.5797], ["Si", 0.6625, 0.3304, 0.5787], ["Si", 0.8293, 0.664, 0.5765], ["Si", 0.8342, 0.1707, 0.5784], ["C", 0.1679, 0.6682, 0.566], ["C", 0.3338, 0.0013, 0.5661], ["C", 0.163, 0.1665, 0.566], ["C", 0.3323, 0.4975, 0.5629], ["C", 0.5002, 0.8328, 0.5639], ["C", 0.4975, 0.3289, 0.5644], ["C", 0.6658, 0.6648, 0.5626], ["C", 0.8312, 0.9991, 0.5656], ["C", 0.6649, 0.1664, 0.5654], ["C", 0.8315, 0.4975, 0.5654], ["C", 0.9996, 0.8337, 0.5665], ["C", 1.0, 0.3365, 0.5649], ["Si", 0.1664, 0.667, 0.5255], ["Si", 0.3332, 0.0003, 0.5259], ["Si", 0.1657, 0.1663, 0.5259], ["Si", 0.3323, 0.4989, 0.524], ["Si", 0.5, 0.8338, 0.5245], ["Si", 0.4993, 0.3314, 0.5248], ["Si", 0.6668, 0.6666, 0.5237], ["Si", 0.8336, 0.0004, 0.5253], ["Si", 0.6661, 0.1669, 0.5254], ["Si", 0.8331, 0.4988, 0.5253], ["Si", 0.0007, 0.8342, 0.5257], ["Si", 0.0001, 0.3342, 0.5254], ["C", 0.1667, 0.5, 0.5117], ["C", 0.3333, 0.8333, 0.5117], ["C", 0.1667, 1.0, 0.5117], ["C", 0.3333, 0.3333, 0.5117], ["C", 0.5, 0.6667, 0.5117], ["C", 0.5, 0.1667, 0.5117], ["C", 0.6667, 0.5, 0.5117], ["C", 0.8333, 0.8333, 0.5117], ["C", 0.6667, 1.0, 0.5117], ["C", 0.8333, 0.3333, 0.5117], ["C", 0.0, 0.6667, 0.5117], ["C", 0.0, 0.1667, 0.5117], ["Si", 0.1667, 0.5, 0.4718], ["Si", 0.3333, 0.8333, 0.4718], ["Si", 0.1667, 1.0, 0.4718], ["Si", 0.3333, 0.3333, 0.4718], ["Si", 0.5, 0.6667, 0.4718], ["Si", 0.5, 0.1667, 0.4718], ["Si", 0.6667, 0.5, 0.4718], ["Si", 0.8333, 0.8333, 0.4718], ["Si", 0.6667, 1.0, 0.4718], ["Si", 0.8333, 0.3333, 0.4718], ["Si", 0.0, 0.6667, 0.4718], ["Si", 0.0, 0.1667, 0.4718], ["C", 0.1667, 0.6667, 0.4585], ["C", 0.3333, 0.0, 0.4585], ["C", 0.1667, 0.1667, 0.4585], ["C", 0.3333, 0.5, 0.4585], ["C", 0.5, 0.8333, 0.4585], ["C", 0.5, 0.3333, 0.4585], ["C", 0.6667, 0.6667, 0.4585], ["C", 0.8333, 0.0, 0.4585], ["C", 0.6667, 0.1667, 0.4585], ["C", 0.8333, 0.5, 0.4585], ["C", 0.0, 0.8333, 0.4585], ["C", 0.0, 0.3333, 0.4585], ["Si", 0.1667, 0.6667, 0.4187], ["Si", 0.3333, 0.0, 0.4187], ["Si", 0.1667, 0.1667, 0.4187], ["Si", 0.3333, 0.5, 0.4187], ["Si", 0.5, 0.8333, 0.4187], ["Si", 0.5, 0.3333, 0.4187], ["Si", 0.6667, 0.6667, 0.4187], ["Si", 0.8333, 0.0, 0.4187], ["Si", 0.6667, 0.1667, 0.4187], ["Si", 0.8333, 0.5, 0.4187], ["Si", 0.0, 0.8333, 0.4187], ["Si", 0.0, 0.3333, 0.4187], ["C", 1.0, 0.5, 0.4055], ["C", 0.1667, 0.8333, 0.4055], ["C", 0.0, 0.0, 0.4055], ["C", 0.1667, 0.3333, 0.4055], ["C", 0.3333, 0.6667, 0.4055], ["C", 0.3333, 0.1667, 0.4055], ["C", 0.5, 0.5, 0.4055], ["C", 0.6667, 0.8333, 0.4055], ["C", 0.5, 1.0, 0.4055], ["C", 0.6667, 0.3333, 0.4055], ["C", 0.8333, 0.6667, 0.4055], ["C", 0.8333, 0.1667, 0.4055], ["Si", 1.0, 0.5, 0.3656], ["Si", 0.1667, 0.8333, 0.3656], ["Si", 0.0, 0.0, 0.3656], ["Si", 0.1667, 0.3333, 0.3656], ["Si", 0.3333, 0.6667, 0.3656], ["Si", 0.3333, 0.1667, 0.3656], ["Si", 0.5, 0.5, 0.3656], ["Si", 0.6667, 0.8333, 0.3656], ["Si", 0.5, 1.0, 0.3656], ["Si", 0.6667, 0.3333, 0.3656], ["Si", 0.8333, 0.6667, 0.3656], ["Si", 0.8333, 0.1667, 0.3656], ["C", 0.1667, 0.6667, 0.3523], ["C", 0.3333, 0.0, 0.3523], ["C", 0.1667, 0.1667, 0.3523], ["C", 0.3333, 0.5, 0.3523], ["C", 0.5, 0.8333, 0.3523], ["C", 0.5, 0.3333, 0.3523], ["C", 0.6667, 0.6667, 0.3523], ["C", 0.8333, 0.0, 0.3523], ["C", 0.6667, 0.1667, 0.3523], ["C", 0.8333, 0.5, 0.3523], ["C", 0.0, 0.8333, 0.3523], ["C", 0.0, 0.3333, 0.3523], ["H", 0.1667, 0.6667, 0.3297], ["H", 0.3333, 0.0, 0.3297], ["H", 0.1667, 0.1667, 0.3297], ["H", 0.3333, 0.5, 0.3297], ["H", 0.5, 0.8333, 0.3297], ["H", 0.5, 0.3333, 0.3297], ["H", 0.6667, 0.6667, 0.3297], ["H", 0.8333, 0.0, 0.3297], ["H", 0.6667, 0.1667, 0.3297], ["H", 0.8333, 0.5, 0.3297], ["H", 0.0, 0.8333, 0.3297], ["H", 0.0, 0.3333, 0.3297], ["Si", 0.0004, 0.5022, 0.0007], ["Si", 0.1679, 0.8334, 0.0014], ["Si", 0.0029, 0.0036, 0.999], ["Si", 0.1725, 0.3404, 0.0003], ["Si", 0.3374, 0.6696, 0.0018], ["Si", 0.3353, 0.1714, 0.9992], ["Si", 0.5007, 0.5034, 0.9994], ["Si", 0.6682, 0.8358, 0.9992], ["Si", 0.4948, 0.0008, 0.9996], ["Si", 0.6638, 0.3355, 0.9987], ["Si", 0.8341, 0.6743, 1.0], ["Si", 0.83, 0.169, 0.998], ["C", 0.1682, 0.6668, 0.0142], ["C", 0.331, 0.0032, 0.0137], ["C", 0.1676, 0.1697, 0.0126], ["C", 0.3372, 0.5041, 0.0143], ["C", 0.5028, 0.8368, 0.0133], ["C", 0.5004, 0.337, 0.013], ["C", 0.6659, 0.6691, 0.0132], ["C", 0.8351, 0.0032, 0.0122], ["C", 0.6649, 0.1695, 0.0125], ["C", 0.8325, 0.5029, 0.0122], ["C", 0.002, 0.8374, 0.0135], ["C", 0.9999, 0.3346, 0.0126], ["Si", 0.1669, 0.6664, 0.0536], ["Si", 0.333, 0.001, 0.0531], ["Si", 0.1666, 0.1667, 0.0527], ["Si", 0.3343, 0.5007, 0.0535], ["Si", 0.501, 0.8341, 0.053], ["Si", 0.5001, 0.3338, 0.0528], ["Si", 0.6662, 0.667, 0.0529], ["Si", 0.8337, 0.0006, 0.0524], ["Si", 0.6664, 0.1673, 0.0524], ["Si", 0.8327, 0.5001, 0.0526], ["Si", 0.0003, 0.8345, 0.0531], ["Si", 0.9996, 0.3331, 0.0526], ["C", 0.1667, 0.5, 0.0663], ["C", 0.3333, 0.8333, 0.0663], ["C", 0.1667, 1.0, 0.0663], ["C", 0.3333, 0.3333, 0.0663], ["C", 0.5, 0.6667, 0.0663], ["C", 0.5, 0.1667, 0.0663], ["C", 0.6667, 0.5, 0.0663], ["C", 0.8333, 0.8333, 0.0663], ["C", 0.6667, 1.0, 0.0663], ["C", 0.8333, 0.3333, 0.0663], ["C", 0.0, 0.6667, 0.0663], ["C", 0.0, 0.1667, 0.0663], ["Si", 0.1667, 0.5, 0.1062], ["Si", 0.3333, 0.8333, 0.1062], ["Si", 0.1667, 1.0, 0.1062], ["Si", 0.3333, 0.3333, 0.1062], ["Si", 0.5, 0.6667, 0.1062], ["Si", 0.5, 0.1667, 0.1062], ["Si", 0.6667, 0.5, 0.1062], ["Si", 0.8333, 0.8333, 0.1062], ["Si", 0.6667, 1.0, 0.1062], ["Si", 0.8333, 0.3333, 0.1062], ["Si", 0.0, 0.6667, 0.1062], ["Si", 0.0, 0.1667, 0.1062], ["C", 0.1667, 0.6667, 0.1195], ["C", 0.3333, 0.0, 0.1195], ["C", 0.1667, 0.1667, 0.1195], ["C", 0.3333, 0.5, 0.1195], ["C", 0.5, 0.8333, 0.1195], ["C", 0.5, 0.3333, 0.1195], ["C", 0.6667, 0.6667, 0.1195], ["C", 0.8333, 0.0, 0.1195], ["C", 0.6667, 0.1667, 0.1195], ["C", 0.8333, 0.5, 0.1195], ["C", 0.0, 0.8333, 0.1195], ["C", 0.0, 0.3333, 0.1195], ["Si", 0.1667, 0.6667, 0.1593], ["Si", 0.3333, 0.0, 0.1593], ["Si", 0.1667, 0.1667, 0.1593], ["Si", 0.3333, 0.5, 0.1593], ["Si", 0.5, 0.8333, 0.1593], ["Si", 0.5, 0.3333, 0.1593], ["Si", 0.6667, 0.6667, 0.1593], ["Si", 0.8333, 0.0, 0.1593], ["Si", 0.6667, 0.1667, 0.1593], ["Si", 0.8333, 0.5, 0.1593], ["Si", 0.0, 0.8333, 0.1593], ["Si", 0.0, 0.3333, 0.1593], ["C", 1.0, 0.5, 0.1725], ["C", 0.1667, 0.8333, 0.1725], ["C", 0.0, 0.0, 0.1725], ["C", 0.1667, 0.3333, 0.1725], ["C", 0.3333, 0.6667, 0.1725], ["C", 0.3333, 0.1667, 0.1725], ["C", 0.5, 0.5, 0.1725], ["C", 0.6667, 0.8333, 0.1725], ["C", 0.5, 1.0, 0.1725], ["C", 0.6667, 0.3333, 0.1725], ["C", 0.8333, 0.6667, 0.1725], ["C", 0.8333, 0.1667, 0.1725], ["Si", 1.0, 0.5, 0.2124], ["Si", 0.1667, 0.8333, 0.2124], ["Si", 0.0, 0.0, 0.2124], ["Si", 0.1667, 0.3333, 0.2124], ["Si", 0.3333, 0.6667, 0.2124], ["Si", 0.3333, 0.1667, 0.2124], ["Si", 0.5, 0.5, 0.2124], ["Si", 0.6667, 0.8333, 0.2124], ["Si", 0.5, 1.0, 0.2124], ["Si", 0.6667, 0.3333, 0.2124], ["Si", 0.8333, 0.6667, 0.2124], ["Si", 0.8333, 0.1667, 0.2124], ["C", 0.1667, 0.6667, 0.2257], ["C", 0.3333, 0.0, 0.2257], ["C", 0.1667, 0.1667, 0.2257], ["C", 0.3333, 0.5, 0.2257], ["C", 0.5, 0.8333, 0.2257], ["C", 0.5, 0.3333, 0.2257], ["C", 0.6667, 0.6667, 0.2257], ["C", 0.8333, 0.0, 0.2257], ["C", 0.6667, 0.1667, 0.2257], ["C", 0.8333, 0.5, 0.2257], ["C", 0.0, 0.8333, 0.2257], ["C", 0.0, 0.3333, 0.2257], ["H", 0.1667, 0.6667, 0.2483], ["H", 0.3333, 0.0, 0.2483], ["H", 0.1667, 0.1667, 0.2483], ["H", 0.3333, 0.5, 0.2483], ["H", 0.5, 0.8333, 0.2483], ["H", 0.5, 0.3333, 0.2483], ["H", 0.6667, 0.6667, 0.2483], ["H", 0.8333, 0.0, 0.2483], ["H", 0.6667, 0.1667, 0.2483], ["H", 0.8333, 0.5, 0.2483], ["H", 0.0, 0.8333, 0.2483], ["H", 0.0, 0.3333, 0.2483], ["O", 0.711, 0.6939, 0.8394], ["Sr", 0.4271, 0.0873, 0.6469], ["O", 0.1788, 0.5078, 0.9247], ["Ti", 0.8387, 0.8648, 0.9412], ["O", 0.3264, 0.1749, 0.6143], ["O", 0.7284, 0.2897, 0.8356], ["O", 0.251, 0.3623, 0.7255], ["Sr", 0.4532, 0.5365, 0.8165], ["O", 0.508, 0.9865, 0.6134], ["Ti", 0.1714, 0.6544, 0.9466], ["O", 0.8049, 0.6521, 0.6113], ["O", 0.9751, 0.9478, 0.7462], ["O", 0.9716, 0.7791, 0.795], ["O", 0.2965, 0.1531, 0.6903], ["Sr", 0.8481, 0.3307, 0.648], ["O", 0.1322, 0.3458, 0.8727], ["O", 0.796, 0.6298, 0.7446], ["O", 0.5381, 0.0417, 0.8017], ["Sr", 0.2253, 0.6319, 0.8775], ["Ti", 0.492, 0.8797, 0.6884], ["O", 0.1949, 0.3603, 0.9667], ["O", 0.8236, 0.1709, 0.9641], ["O", 0.4354, 0.4069, 0.8591], ["Sr", 0.6626, 0.6556, 0.7018], ["O", 0.4836, 0.5912, 0.7653], ["O", 0.3985, 0.9423, 0.8591], ["Sr", 0.0662, 0.4419, 0.7113], ["O", 0.1754, 0.3605, 0.6126], ["Ti", 0.7803, 0.873, 0.8249], ["Ti", 0.7272, 0.2475, 0.7976], ["O", 0.0022, 0.5139, 0.6145], ["O", 0.2249, 0.3888, 0.7909], ["O", 0.5882, 0.8562, 0.718], ["O", 0.0061, 0.0005, 0.9633], ["O", 0.2981, 0.0964, 0.8079], ["O", 0.9647, 0.008, 0.831], ["Ti", 0.8639, 0.7893, 0.7675], ["Ti", 0.3641, 0.2734, 0.72], ["Sr", 0.8361, 0.5576, 0.8304], ["O", 0.8562, 0.8807, 0.6794], ["O", 0.473, 0.9886, 0.9666], ["Ti", 0.2978, 0.4811, 0.758], ["O", 0.8321, 0.3864, 0.7258], ["Sr", 0.9136, 0.2049, 0.8462], ["O", 0.1668, 0.8124, 0.9673], ["O", 0.3454, 0.1825, 0.9648], ["O", 0.6826, 0.9523, 0.8438], ["O", 0.5882, 0.2371, 0.767], ["Sr", 0.6083, 0.9836, 0.9318], ["Sr", 0.1435, 0.9211, 0.8452], ["O", 0.3079, 0.9021, 0.7644], ["Ti", 0.5026, 0.6483, 0.6308], ["Sr", 0.2124, 0.6807, 0.6414], ["O", 0.174, 0.8422, 0.6151], ["Sr", 0.5062, 0.8323, 0.7653], ["O", 0.4761, 0.7448, 0.6621], ["O", 0.5554, 0.5466, 0.6575], ["O", 0.8229, 0.4452, 0.7844], ["O", 0.0758, 0.6588, 0.8423], ["Sr", 0.135, 0.6635, 0.792], ["O", 0.7403, 0.8435, 0.7866], ["O", 0.8374, 0.1793, 0.6121], ["Sr", 0.1001, 0.1298, 0.7861], ["O", 0.0064, 0.5154, 0.9656], ["Ti", 0.6742, 0.5024, 0.6343], ["O", 0.6769, 0.8379, 0.9643], ["Ti", 0.7235, 0.4209, 0.7473], ["O", 0.3363, 0.6656, 0.9664], ["O", 0.2248, 0.5974, 0.7501], ["O", 0.3984, 0.7372, 0.8179], ["Ti", 0.5024, 0.3002, 0.9368], ["O", 0.8355, 0.6972, 0.9663], ["Sr", 0.5085, 0.2146, 0.8689], ["O", 0.649, 0.7963, 0.6109], ["O", 0.9858, 0.9981, 0.6153], ["O", 0.3065, 0.1495, 0.7503], ["O", 0.8007, 0.5346, 0.6614], ["O", 0.2307, 0.1198, 0.8794], ["Ti", 0.3557, 0.5223, 0.9396], ["O", 0.3405, 0.355, 0.9184], ["Sr", 0.8488, 0.549, 0.9319], ["Ti", 0.275, 0.3055, 0.881], ["O", 0.5578, 0.3944, 0.7225], ["O", 0.8572, 0.193, 0.795], ["O", 0.4553, 0.6651, 0.9141], ["O", 0.9835, 0.251, 0.6785], ["O", 0.3576, 0.653, 0.61], ["Sr", 0.0192, 0.2351, 0.9331], ["O", 0.1433, 0.73, 0.9151], ["O", 0.4922, 0.5042, 0.9644], ["O", 0.3046, 0.8511, 0.6862], ["O", 0.5071, 0.5015, 0.6087], ["O", 0.4681, 0.1423, 0.9179], ["Sr", 0.9713, 0.8074, 0.6452], ["O", 0.8332, 0.9951, 0.9177], ["O", 0.6539, 0.3451, 0.9637], ["O", 0.8531, 0.7588, 0.9128], ["Sr", 0.7648, 0.9893, 0.6427], ["Ti", 0.3968, 0.0834, 0.779], ["Sr", 0.6238, 0.6291, 0.8887], ["O", 0.6549, 0.3376, 0.6148], ["Sr", 0.2097, 0.9839, 0.9304], ["O", 0.6238, 0.4198, 0.908], ["Ti", 0.4992, 0.9177, 0.8323], ["Sr", 0.8575, 0.0474, 0.711], ["O", 0.6177, 0.0538, 0.6749], ["Sr", 0.1804, 0.9243, 0.7217], ["Sr", 0.1563, 0.2086, 0.6471]]}, "structure_after_r2scan": {"lattice_angstrom": [[9.228, 5.328, 0.0], [-9.228, 5.328, 0.0], [0.0, 0.0, 47.412]], "sites_fractional": [["Si", 0.0004, 0.5001, 0.5796], ["Si", 0.1714, 0.8361, 0.5804], ["Si", 0.9972, 0.0003, 0.5803], ["Si", 0.1665, 0.3369, 0.5793], ["Si", 0.3368, 0.6626, 0.575], ["Si", 0.3297, 0.166, 0.58], ["Si", 0.4986, 0.4949, 0.5739], ["Si", 0.664, 0.8267, 0.5756], ["Si", 0.503, 0.9962, 0.5793], ["Si", 0.6634, 0.3295, 0.5782], ["Si", 0.8298, 0.6628, 0.5762], ["Si", 0.8346, 0.1693, 0.5785], ["C", 0.1685, 0.6673, 0.566], ["C", 0.3353, 0.0006, 0.5663], ["C", 0.1637, 0.166, 0.5662], ["C", 0.3329, 0.4962, 0.5629], ["C", 0.5007, 0.8316, 0.5637], ["C", 0.4981, 0.3278, 0.5644], ["C", 0.6663, 0.6638, 0.5626], ["C", 0.8312, 0.9982, 0.5657], ["C", 0.6662, 0.1657, 0.5654], ["C", 0.8319, 0.4968, 0.5653], ["C", 0.0006, 0.8328, 0.5667], ["C", 0.0002, 0.335, 0.565], ["Si", 0.1667, 0.6669, 0.5254], ["Si", 0.3336, 0.0002, 0.5259], ["Si", 0.1658, 0.1663, 0.5259], ["Si", 0.3324, 0.4985, 0.524], ["Si", 0.5002, 0.8336, 0.5243], ["Si", 0.4993, 0.3312, 0.5247], ["Si", 0.6668, 0.6664, 0.5237], ["Si", 0.8334, 0.0001, 0.5253], ["Si", 0.6664, 0.1668, 0.5253], ["Si", 0.833, 0.4986, 0.5251], ["Si", 0.0008, 0.8339, 0.5257], ["Si", 0.0001, 0.3337, 0.5254], ["C", 0.1667, 0.5, 0.5117], ["C", 0.3333, 0.8333, 0.5117], ["C", 0.1667, 1.0, 0.5117], ["C", 0.3333, 0.3333, 0.5117], ["C", 0.5, 0.6667, 0.5117], ["C", 0.5, 0.1667, 0.5117], ["C", 0.6667, 0.5, 0.5117], ["C", 0.8333, 0.8333, 0.5117], ["C", 0.6667, 1.0, 0.5117], ["C", 0.8333, 0.3333, 0.5117], ["C", 0.0, 0.6667, 0.5117], ["C", 0.0, 0.1667, 0.5117], ["Si", 0.1667, 0.5, 0.4718], ["Si", 0.3333, 0.8333, 0.4718], ["Si", 0.1667, 1.0, 0.4718], ["Si", 0.3333, 0.3333, 0.4718], ["Si", 0.5, 0.6667, 0.4718], ["Si", 0.5, 0.1667, 0.4718], ["Si", 0.6667, 0.5, 0.4718], ["Si", 0.8333, 0.8333, 0.4718], ["Si", 0.6667, 1.0, 0.4718], ["Si", 0.8333, 0.3333, 0.4718], ["Si", 0.0, 0.6667, 0.4718], ["Si", 0.0, 0.1667, 0.4718], ["C", 0.1667, 0.6667, 0.4585], ["C", 0.3333, 0.0, 0.4585], ["C", 0.1667, 0.1667, 0.4585], ["C", 0.3333, 0.5, 0.4585], ["C", 0.5, 0.8333, 0.4585], ["C", 0.5, 0.3333, 0.4585], ["C", 0.6667, 0.6667, 0.4585], ["C", 0.8333, 0.0, 0.4585], ["C", 0.6667, 0.1667, 0.4585], ["C", 0.8333, 0.5, 0.4585], ["C", 0.0, 0.8333, 0.4585], ["C", 0.0, 0.3333, 0.4585], ["Si", 0.1667, 0.6667, 0.4187], ["Si", 0.3333, 0.0, 0.4187], ["Si", 0.1667, 0.1667, 0.4187], ["Si", 0.3333, 0.5, 0.4187], ["Si", 0.5, 0.8333, 0.4187], ["Si", 0.5, 0.3333, 0.4187], ["Si", 0.6667, 0.6667, 0.4187], ["Si", 0.8333, 0.0, 0.4187], ["Si", 0.6667, 0.1667, 0.4187], ["Si", 0.8333, 0.5, 0.4187], ["Si", 0.0, 0.8333, 0.4187], ["Si", 0.0, 0.3333, 0.4187], ["C", 1.0, 0.5, 0.4055], ["C", 0.1667, 0.8333, 0.4055], ["C", 0.0, 0.0, 0.4055], ["C", 0.1667, 0.3333, 0.4055], ["C", 0.3333, 0.6667, 0.4055], ["C", 0.3333, 0.1667, 0.4055], ["C", 0.5, 0.5, 0.4055], ["C", 0.6667, 0.8333, 0.4055], ["C", 0.5, 1.0, 0.4055], ["C", 0.6667, 0.3333, 0.4055], ["C", 0.8333, 0.6667, 0.4055], ["C", 0.8333, 0.1667, 0.4055], ["Si", 1.0, 0.5, 0.3656], ["Si", 0.1667, 0.8333, 0.3656], ["Si", 0.0, 0.0, 0.3656], ["Si", 0.1667, 0.3333, 0.3656], ["Si", 0.3333, 0.6667, 0.3656], ["Si", 0.3333, 0.1667, 0.3656], ["Si", 0.5, 0.5, 0.3656], ["Si", 0.6667, 0.8333, 0.3656], ["Si", 0.5, 1.0, 0.3656], ["Si", 0.6667, 0.3333, 0.3656], ["Si", 0.8333, 0.6667, 0.3656], ["Si", 0.8333, 0.1667, 0.3656], ["C", 0.1667, 0.6667, 0.3523], ["C", 0.3333, 0.0, 0.3523], ["C", 0.1667, 0.1667, 0.3523], ["C", 0.3333, 0.5, 0.3523], ["C", 0.5, 0.8333, 0.3523], ["C", 0.5, 0.3333, 0.3523], ["C", 0.6667, 0.6667, 0.3523], ["C", 0.8333, 0.0, 0.3523], ["C", 0.6667, 0.1667, 0.3523], ["C", 0.8333, 0.5, 0.3523], ["C", 0.0, 0.8333, 0.3523], ["C", 0.0, 0.3333, 0.3523], ["H", 0.1667, 0.6667, 0.3297], ["H", 0.3333, 0.0, 0.3297], ["H", 0.1667, 0.1667, 0.3297], ["H", 0.3333, 0.5, 0.3297], ["H", 0.5, 0.8333, 0.3297], ["H", 0.5, 0.3333, 0.3297], ["H", 0.6667, 0.6667, 0.3297], ["H", 0.8333, 0.0, 0.3297], ["H", 0.6667, 0.1667, 0.3297], ["H", 0.8333, 0.5, 0.3297], ["H", 0.0, 0.8333, 0.3297], ["H", 0.0, 0.3333, 0.3297], ["Si", 0.9998, 0.5002, 0.0008], ["Si", 0.1665, 0.8305, 0.0014], ["Si", 0.0021, 0.002, 0.9991], ["Si", 0.1718, 0.3382, 0.0006], ["Si", 0.3369, 0.6678, 0.0018], ["Si", 0.3352, 0.1692, 0.9996], ["Si", 0.5, 0.5016, 0.9997], ["Si", 0.6679, 0.8346, 0.9992], ["Si", 0.4934, 0.9985, 0.9998], ["Si", 0.6638, 0.3338, 0.9993], ["Si", 0.8334, 0.6737, 0.0001], ["Si", 0.8286, 0.1669, 0.9983], ["C", 0.1678, 0.6649, 0.0142], ["C", 0.3298, 0.0008, 0.0137], ["C", 0.1673, 0.168, 0.0125], ["C", 0.3364, 0.5025, 0.0143], ["C", 0.5023, 0.8352, 0.0131], ["C", 0.5002, 0.3355, 0.0131], ["C", 0.6652, 0.6678, 0.0132], ["C", 0.8346, 0.0017, 0.0121], ["C", 0.6638, 0.1676, 0.0125], ["C", 0.8325, 0.5024, 0.012], ["C", 0.0017, 0.8362, 0.0133], ["C", 0.9992, 0.3327, 0.0125], ["Si", 0.167, 0.666, 0.0536], ["Si", 0.3325, 0.0004, 0.0532], ["Si", 0.1664, 0.1662, 0.0527], ["Si", 0.3342, 0.5005, 0.0535], ["Si", 0.5009, 0.8337, 0.053], ["Si", 0.5, 0.3336, 0.0529], ["Si", 0.6659, 0.6667, 0.0529], ["Si", 0.8336, 0.0003, 0.0524], ["Si", 0.6661, 0.1669, 0.0525], ["Si", 0.8327, 0.5001, 0.0527], ["Si", 0.0004, 0.8344, 0.0531], ["Si", 0.9995, 0.3328, 0.0527], ["C", 0.1667, 0.5, 0.0663], ["C", 0.3333, 0.8333, 0.0663], ["C", 0.1667, 1.0, 0.0663], ["C", 0.3333, 0.3333, 0.0663], ["C", 0.5, 0.6667, 0.0663], ["C", 0.5, 0.1667, 0.0663], ["C", 0.6667, 0.5, 0.0663], ["C", 0.8333, 0.8333, 0.0663], ["C", 0.6667, 1.0, 0.0663], ["C", 0.8333, 0.3333, 0.0663], ["C", 0.0, 0.6667, 0.0663], ["C", 0.0, 0.1667, 0.0663], ["Si", 0.1667, 0.5, 0.1062], ["Si", 0.3333, 0.8333, 0.1062], ["Si", 0.1667, 1.0, 0.1062], ["Si", 0.3333, 0.3333, 0.1062], ["Si", 0.5, 0.6667, 0.1062], ["Si", 0.5, 0.1667, 0.1062], ["Si", 0.6667, 0.5, 0.1062], ["Si", 0.8333, 0.8333, 0.1062], ["Si", 0.6667, 1.0, 0.1062], ["Si", 0.8333, 0.3333, 0.1062], ["Si", 0.0, 0.6667, 0.1062], ["Si", 0.0, 0.1667, 0.1062], ["C", 0.1667, 0.6667, 0.1195], ["C", 0.3333, 0.0, 0.1195], ["C", 0.1667, 0.1667, 0.1195], ["C", 0.3333, 0.5, 0.1195], ["C", 0.5, 0.8333, 0.1195], ["C", 0.5, 0.3333, 0.1195], ["C", 0.6667, 0.6667, 0.1195], ["C", 0.8333, 0.0, 0.1195], ["C", 0.6667, 0.1667, 0.1195], ["C", 0.8333, 0.5, 0.1195], ["C", 0.0, 0.8333, 0.1195], ["C", 0.0, 0.3333, 0.1195], ["Si", 0.1667, 0.6667, 0.1593], ["Si", 0.3333, 0.0, 0.1593], ["Si", 0.1667, 0.1667, 0.1593], ["Si", 0.3333, 0.5, 0.1593], ["Si", 0.5, 0.8333, 0.1593], ["Si", 0.5, 0.3333, 0.1593], ["Si", 0.6667, 0.6667, 0.1593], ["Si", 0.8333, 0.0, 0.1593], ["Si", 0.6667, 0.1667, 0.1593], ["Si", 0.8333, 0.5, 0.1593], ["Si", 0.0, 0.8333, 0.1593], ["Si", 0.0, 0.3333, 0.1593], ["C", 1.0, 0.5, 0.1725], ["C", 0.1667, 0.8333, 0.1725], ["C", 0.0, 0.0, 0.1725], ["C", 0.1667, 0.3333, 0.1725], ["C", 0.3333, 0.6667, 0.1725], ["C", 0.3333, 0.1667, 0.1725], ["C", 0.5, 0.5, 0.1725], ["C", 0.6667, 0.8333, 0.1725], ["C", 0.5, 1.0, 0.1725], ["C", 0.6667, 0.3333, 0.1725], ["C", 0.8333, 0.6667, 0.1725], ["C", 0.8333, 0.1667, 0.1725], ["Si", 1.0, 0.5, 0.2124], ["Si", 0.1667, 0.8333, 0.2124], ["Si", 0.0, 0.0, 0.2124], ["Si", 0.1667, 0.3333, 0.2124], ["Si", 0.3333, 0.6667, 0.2124], ["Si", 0.3333, 0.1667, 0.2124], ["Si", 0.5, 0.5, 0.2124], ["Si", 0.6667, 0.8333, 0.2124], ["Si", 0.5, 1.0, 0.2124], ["Si", 0.6667, 0.3333, 0.2124], ["Si", 0.8333, 0.6667, 0.2124], ["Si", 0.8333, 0.1667, 0.2124], ["C", 0.1667, 0.6667, 0.2257], ["C", 0.3333, 0.0, 0.2257], ["C", 0.1667, 0.1667, 0.2257], ["C", 0.3333, 0.5, 0.2257], ["C", 0.5, 0.8333, 0.2257], ["C", 0.5, 0.3333, 0.2257], ["C", 0.6667, 0.6667, 0.2257], ["C", 0.8333, 0.0, 0.2257], ["C", 0.6667, 0.1667, 0.2257], ["C", 0.8333, 0.5, 0.2257], ["C", 0.0, 0.8333, 0.2257], ["C", 0.0, 0.3333, 0.2257], ["H", 0.1667, 0.6667, 0.2483], ["H", 0.3333, 0.0, 0.2483], ["H", 0.1667, 0.1667, 0.2483], ["H", 0.3333, 0.5, 0.2483], ["H", 0.5, 0.8333, 0.2483], ["H", 0.5, 0.3333, 0.2483], ["H", 0.6667, 0.6667, 0.2483], ["H", 0.8333, 0.0, 0.2483], ["H", 0.6667, 0.1667, 0.2483], ["H", 0.8333, 0.5, 0.2483], ["H", 0.0, 0.8333, 0.2483], ["H", 0.0, 0.3333, 0.2483], ["O", 0.708, 0.6526, 0.8387], ["Sr", 0.4301, 0.082, 0.6453], ["O", 0.1728, 0.4969, 0.925], ["Ti", 0.8376, 0.8627, 0.9412], ["O", 0.3272, 0.1723, 0.6143], ["O", 0.7269, 0.2537, 0.8382], ["O", 0.2801, 0.3503, 0.7228], ["Sr", 0.4492, 0.5048, 0.8174], ["O", 0.5155, 0.9847, 0.6131], ["Ti", 0.1723, 0.6499, 0.9467], ["O", 0.8056, 0.649, 0.6112], ["O", 0.9737, 0.9195, 0.7469], ["O", 0.973, 0.7561, 0.7955], ["O", 0.3082, 0.1243, 0.691], ["Sr", 0.8565, 0.3337, 0.6472], ["O", 0.1231, 0.3169, 0.8745], ["O", 0.8076, 0.5983, 0.7458], ["O", 0.5442, 0.009, 0.8024], ["Sr", 0.2275, 0.6118, 0.8792], ["Ti", 0.4773, 0.8463, 0.6907], ["O", 0.1961, 0.356, 0.9669], ["O", 0.8191, 0.166, 0.9642], ["O", 0.4286, 0.3827, 0.8602], ["Sr", 0.6832, 0.6351, 0.701], ["O", 0.4955, 0.5608, 0.7666], ["O", 0.4019, 0.9185, 0.8596], ["Sr", 0.0964, 0.4479, 0.71], ["O", 0.1757, 0.3602, 0.6129], ["Ti", 0.7779, 0.8335, 0.8254], ["Ti", 0.7363, 0.2142, 0.8006], ["O", 0.0011, 0.512, 0.614], ["O", 0.2357, 0.3471, 0.7893], ["O", 0.584, 0.8245, 0.7184], ["O", 0.0046, 0.0, 0.963], ["O", 0.3031, 0.0639, 0.809], ["O", 0.9594, 0.9669, 0.8341], ["Ti", 0.864, 0.7603, 0.7679], ["Ti", 0.3823, 0.2488, 0.7199], ["Sr", 0.8381, 0.5228, 0.8325], ["O", 0.8557, 0.8753, 0.6793], ["O", 0.4679, 0.9833, 0.9668], ["Ti", 0.312, 0.4491, 0.7577], ["O", 0.8575, 0.3599, 0.7291], ["Sr", 0.8946, 0.1448, 0.8548], ["O", 0.1618, 0.8044, 0.9672], ["O", 0.3477, 0.1793, 0.965], ["O", 0.6709, 0.8997, 0.8454], ["O", 0.6021, 0.2091, 0.7688], ["Sr", 0.6094, 0.9843, 0.9331], ["Sr", 0.1459, 0.8922, 0.8485], ["O", 0.3115, 0.8764, 0.7651], ["Ti", 0.5011, 0.6421, 0.63], ["Sr", 0.2095, 0.6712, 0.6406], ["O", 0.179, 0.8414, 0.6154], ["Sr", 0.5032, 0.7965, 0.766], ["O", 0.4671, 0.73, 0.6615], ["O", 0.5592, 0.5439, 0.6575], ["O", 0.8352, 0.4133, 0.787], ["O", 0.0794, 0.6377, 0.8426], ["Sr", 0.1351, 0.6353, 0.7928], ["O", 0.7415, 0.816, 0.7871], ["O", 0.8374, 0.1758, 0.6125], ["Sr", 0.0953, 0.0921, 0.7893], ["O", 0.0062, 0.51, 0.9656], ["Ti", 0.6764, 0.5001, 0.6339], ["O", 0.6771, 0.8374, 0.964], ["Ti", 0.7398, 0.3898, 0.749], ["O", 0.3362, 0.6607, 0.966], ["O", 0.2411, 0.5696, 0.7525], ["O", 0.392, 0.7054, 0.8184], ["Ti", 0.5041, 0.2909, 0.9376], ["O", 0.8345, 0.6994, 0.9663], ["Sr", 0.5057, 0.195, 0.8701], ["O", 0.6486, 0.7924, 0.6109], ["O", 0.9851, 0.9974, 0.6151], ["O", 0.3206, 0.1286, 0.751], ["O", 0.8031, 0.5344, 0.662], ["O", 0.2302, 0.0982, 0.8806], ["Ti", 0.3511, 0.5095, 0.9404], ["O", 0.3361, 0.3382, 0.9191], ["Sr", 0.8478, 0.5471, 0.9336], ["Ti", 0.27, 0.283, 0.8825], ["O", 0.5773, 0.3611, 0.7226], ["O", 0.864, 0.1565, 0.8006], ["O", 0.4456, 0.644, 0.9127], ["O", 0.9865, 0.2484, 0.6788], ["O", 0.3595, 0.652, 0.6095], ["Sr", 0.0155, 0.231, 0.9344], ["O", 0.1505, 0.7272, 0.9144], ["O", 0.4919, 0.5017, 0.9645], ["O", 0.2779, 0.7859, 0.6918], ["O", 0.5091, 0.497, 0.6087], ["O", 0.4726, 0.133, 0.9185], ["Sr", 0.9728, 0.809, 0.6439], ["O", 0.8332, 0.9946, 0.916], ["O", 0.6551, 0.3422, 0.964], ["O", 0.8502, 0.7545, 0.9127], ["Sr", 0.7514, 0.9829, 0.6428], ["Ti", 0.4038, 0.0567, 0.7799], ["Sr", 0.6221, 0.6161, 0.8889], ["O", 0.6569, 0.3355, 0.6147], ["Sr", 0.2125, 0.979, 0.9317], ["O", 0.6258, 0.4097, 0.9081], ["Ti", 0.4968, 0.8848, 0.8331], ["Sr", 0.851, 0.0382, 0.711], ["O", 0.5953, 0.0249, 0.678], ["Sr", 0.1817, 0.902, 0.7233], ["Sr", 0.1537, 0.2018, 0.6459]]}, "definitions": "The barrier for holes is the channel's valence edge less the insulator's, and that for electrons is the insulator's conduction edge less the channel's. By our own rule, the glass's valence edge passes over one filled level for every 20 anions, which in oxides usually puts it 0.2 to 0.7 eV under the highest, and with nitrogen can put it further. Its conduction edge passes over up to as many empty levels that are spread over fewer than ten atoms.", "run_times": ["r²SCAN and HSE06 on the channel's crystal (8 atoms): 8 s on 16 vCPUs (Intel Xeon).", "melt, quench and vibrations of the glass with PET-MAD, 6 runs (103 atoms): 1,849 to 2,406 s each on 4 vCPUs (AMD EPYC).", "r²SCAN relaxation of the glass in the DFT code, 6 runs (103 atoms): 170 to 1,278 s each on 16 vCPUs (AMD EPYC, Intel Xeon).", "levels of the glass in the DFT code, once with HSE06 and twice with dielectric-dependent PBE0, 6 runs (103 atoms): 339 to 687 s each on 16 vCPUs (AMD EPYC, Intel Xeon).", "melt and quench of the insulator on the channel with PET-MAD, 10 runs (276 atoms): 1,218 to 10,679 s each on 16 vCPUs (AMD EPYC).", "r²SCAN relaxation of the stack in the DFT code, 10 runs (372 atoms): 248 to 856 s each on 16 vCPUs (AMD EPYC, Intel Xeon)."]}